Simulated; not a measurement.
{"formula": "RhGeS", "space_group": "P2_1", "property": "refractive index and optical absorption", "method": {"name": "r²SCAN by independent particles, moved to HSE06's gap, without excitons, local fields, phonons or spin–orbit coupling", "program": "dft", "known_error": "In our tests on 54 crystals with direct gaps over 1.2 eV, it missed the refractive index measured below the gap by 3% on average, while Abbe numbers were about a quarter too high, and absorption near the edge was often only half the measured."}, "notes": ["The onsets share the error of HSE06's gap. In our tests on 13 compounds of Ru, Rh or Os without moments, to which it gave under 2.3 eV, HSE06's gap was always wider than the measured one, by 0.35 eV on average.", "Coordinates of k are in the reciprocal axes of the conventional cell."], "caution": "Some of these results are doubtful; see the notes after them.", "structure": {"cell": {"a": 5.976, "b": 5.961, "c": 6.061, "beta": 113.91}, "sites": [["Ge", "2a", 0.1545, 0, 0.1185], ["Ge", "2a", 0.3396, 0.4964, 0.4335], ["Rh", "2a", 0.2621, 0.1305, 0.5487], ["Rh", "2a", 0.2852, 0.6296, 0.0349], ["S", "2a", 0.1532, 0.7449, 0.6224], ["S", "2a", 0.3355, 0.2502, 0.9365]], "relaxed_in": "r²SCAN", "starting_structure": "a guess, made by putting other elements into a known structure and scaling its cell"}, "values": {"refractive_index_at_long_wavelengths": 4.26, "electronic_permittivity": 18.1, "refractive_index_at_589_nm": 4.73, "refractive_index_at_589_nm_by_polarisation": {"at 23° from c": 4.36, "along b": 4.81, "at 47° from a": 5.0}, "birefringence_at_long_wavelengths": 0.121, "birefringence_at_589_nm": 0.642, "abbe_number": null, "onset_of_direct_absorption_at_1_per_μm_eV": 1.21, "onset_above_band_gap_eV": 0.23, "onset_of_direct_absorption_at_10_per_μm_eV": 1.4, "direct_absorption_at_589_nm_per_μm": 29, "efficiency_of_an_ideal_solar_cell_0.5_μm_thick_by_direct_absorption_percent": 24.7}, "ground_state": {"method": "r²SCAN", "program": "dft", "energy_above_hull_meV_per_atom": 16, "magnetic_order": "none"}, "notes_on_the_results": {"notes": ["Every transition is moved up by 0.45 eV, which makes the least direct gap 1.20 eV, as in HSE06. The band gap in HSE06 is 0.98 eV, and without phonons nothing is absorbed between the two.", "The transition across r²SCAN's least direct gap, at the zone-boundary point k = (0, 0, 0.5), is forbidden or nearly so: its Kane energy 2|p|²/m is under 0.01 eV. The first transition at that point whose mean Kane energy is 1 eV or more lies 1.30 eV higher.", "Some polarisation reaches 1 per μm at 1.20 eV, and at 1.28 eV all of them do, a spread of 0.08 eV. The first polarisation lies along b and the last at 53° from c, 90° apart.", "Up to 8 eV, the mean ε₂, smoothed, has peaks of 19 at 2.6 eV and 20 at 3.9 eV.", "Light of 589 nm lies above the direct gap, so the index there is the real part of a complex one, which we haven't tested and which can change fast with the wavelength. The mean index rises by 0.0338 from 656 to 486 nm, for an Abbe number of 110.5, which doesn't count, since the crystal absorbs at or near those wavelengths.", "Sunlight (AM1.5G) offers 49.4 mA/cm² above the band gap of 0.98 eV, of which a film 500 nm thick on a mirror, with no reflection at its front, absorbs 39.3 by direct transitions. With only the radiative loss of a perfect absorber with that gap, a film's efficiency would be 24.7%.", "The remaining notes are on the crystal's structure and ground state.", "The crystal lies 16 meV per atom above another structure of this formula, one built by analogy in space group Pbca.", "At its size, the gap in r²SCAN is typically 20 to 40% too narrow, by our tests, and can be under half the real one."]}, "run_times": {"this_property": ["HSE06 single point with band energies (12 atoms, 80 k-points, bands at 11 k-points): 61 s on 16 vCPUs (AMD EPYC).", "HSE06 single point (12 atoms, 80 k-points): 86 s on 16 vCPUs (AMD EPYC).", "r²SCAN single point with independent-particle optics, 2 runs (12 atoms, 180 k-points): 51 s (1 k-point for the optics, 37 empty bands) and 16 min (61 empty bands) on 4 vCPUs (AMD EPYC).", "Together these used 1.8 vCPU-hours."]}}